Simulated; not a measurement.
{"formula": "La3MgAg2", "space_group": "P4/mmm", "property": "orbital make-up of the electronic states", "method": {"name": "r²SCAN, with Löwdin's projections of the states", "program": "our DFT code", "known_error": "In our tests on 61 crystals, our DFT code and VASP agreed within 0.05 eV on a centre and 1 point on a share nine times in ten, but another choice of orbitals often changes a share by 10 to 60% of itself, and typically moves a centre by 0.1 eV, or by 0.3 for an early metal's d and 0.7 for a metal's p."}, "notes": ["Our DFT code projects the states on free atoms' orbitals, made orthogonal by Löwdin's method, and our own script averages over energy, so counts and shares are approximate.", "A shell's centre is the mean energy of the middle 80% of its filled states, over all its element's atoms, and its marks are the means around their 10% and 90% points. Its count includes its share of the bonds, so a formally empty shell has one too.", "Energies are from the Fermi level, and states are counted down to −12 eV, or −17 for La 5d. A shell may have gaps between its marks, so its centre is a mean and needn't be a level. Weight in a distant band can pull a mark far out, and the centre too.", "Densities of states are of both spins, and are converged to about 5%, except beside narrow peaks and in dips. Those at the Fermi level are averaged over about 0.1 eV, so beside a steep edge they take in its tail.", "The rest of the states lies in shells that aren't named, such as most elements' outer s, or in no orbital, as between the atoms. Most metals' empty p shells aren't projected on, so their neighbours' counts and shares take in part of that weight.", "The d shell of La is wide enough to take in part of the neighbours' states, so its weight in the filled states and at the Fermi level can be too high.", "The f shell of La is empty in the free atom, so its count is mixed in from other states, and its weight in the filled states and at the Fermi level depends much on the projection."], "caution": "The crystal's structure or ground state is in some doubt; see the notes after the results.", "structure": {"cell": {"a": 3.873, "c": 11.596}, "sites": [["La", "1a", 0, 0, 0], ["La", "2g", 0, 0, 0.3216], ["Mg", "1d", 0.5, 0.5, 0.5], ["Ag", "2h", 0.5, 0.5, 0.166]], "relaxed_in": "r²SCAN", "starting_structure": "a calculated one from the Alexandria database"}, "values": {"filled_shells": {"La 5d": {"electrons_per_atom": 2.4, "centre_eV": -1.39, "lower_mark_eV": -4.0, "upper_mark_eV": -0.2}, "La 4f": {"electrons_per_atom": 0.1, "centre_eV": -1.13, "lower_mark_eV": -4.6, "upper_mark_eV": -0.1}, "Ag 4d": {"electrons_per_atom": 9.7, "centre_eV": -5.01, "lower_mark_eV": -5.2, "upper_mark_eV": -4.7}}, "states_at_the_fermi_level_per_eV_per_atom": 0.81, "mean_states_per_eV_per_atom_in_ranges_from_the_fermi_level": {"−1.5 to 0 eV": 0.74, "−0.3 to 0 eV": 0.9, "0 to 0.3 eV": 1.07, "0 to 1.5 eV": 1.31}, "shares_at_the_fermi_level_percent": {"La 5d": 74, "La 4f": 6, "Ag 4d": 3, "the rest": 17}, "states_at_the_fermi_level_per_eV_per_atom_of_its_element": {"La 5d": 1.2, "La 4f": 0.1, "Ag 4d": 0.065}}, "ground_state": {"method": "r²SCAN", "program": "our DFT code", "energy_above_hull_meV_per_atom": 17, "magnetic_order": "ferromagnetic", "kind_of_order_is_decided_in_this_method": false}, "notes_on_the_results": {"notes": ["Within 1.5 eV of the Fermi level the density of states, per eV and atom and averaged over about 0.1 eV, is highest (3.61) at the upper end of that range. Within 1.5 eV of the Fermi level it is lowest (0.24) at the lower end of that range.", "The remaining notes are on the crystal's structure and ground state.", "The magnetic order is undecided, since the lowest states are too close to rank with confidence. DFT often gives a metal weak moments that the real one lacks, so this one's may not be real."]}, "run_times": {"this_property": ["Our DFT code, r²SCAN single point with density of states, 2 runs (6 atoms, 1,734-point k-mesh for the density of states, spin-polarised): 30 s (243 k-points) and 45 s (980 k-points) on 16 vCPUs (AMD EPYC)."]}}